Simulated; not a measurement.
{"material": "amorphous Si₆₀B₃₂Al₈ oxynitride with 50% N", "nominal_atomic_percent": {"Al": 3.28, "B": 13.11, "N": 29.51, "O": 29.51, "Si": 24.59}, "how_its_cells_were_made": "The learned potential PET-MAD-S 1.6 cooled 6 melts of about 100 atoms (starting temperature 3800 to 4300 K) at 100 to 120 K/ps, with its pressure corrected to DFT's, to 45% of their starting temperature, and then to 300 K in a few ps. VASP, in r²SCAN+rVV10 without spin, then relaxed each glass's atoms and volume at 0 K. Springs kept the hot anions from pairing. So fast a quench leaves more disorder than a real glass has, and the composition may really crystallise or unmix.", "caution": "Some of these results are doubtful; see the notes after them.", "cell": "Number 3 of 6. One cell's values scatter about the glass's.", "atoms_in_the_cell": {"Al": 3, "B": 13, "N": 30, "O": 29, "Si": 25}, "structure": {"method": "A learned potential's quench, last relaxed in r²SCAN+rVV10 by our DFT code.", "cubic_cell_side_angstrom": 10.695, "positions_angstrom": {"Al": [[2.61, 6.34, 8.29], [1.0, 7.51, 1.61], [7.35, 4.8, 5.2]], "B": [[9.0, 4.17, 3.38], [6.53, 10.36, 0.58], [1.54, 0.87, 0.17], [9.11, 6.83, 5.69], [5.29, 8.31, 0.93], [10.6, 5.0, 8.43], [0.31, 7.43, 8.77], [0.55, 10.01, 1.61], [4.51, 1.95, 8.49], [7.41, 3.37, 1.93], [9.81, 2.62, 4.94], [2.37, 8.86, 8.6], [9.77, 8.41, 0.11]], "N": [[7.21, 10.62, 1.83], [7.96, 5.88, 0.04], [10.43, 6.21, 1.81], [8.51, 9.27, 3.83], [7.9, 6.62, 5.06], [10.51, 9.93, 5.85], [1.0, 8.58, 8.1], [9.8, 7.62, 9.62], [4.69, 2.7, 9.71], [3.61, 9.28, 3.62], [9.4, 1.25, 5.15], [5.77, 9.28, 0.21], [0.56, 2.67, 5.01], [10.69, 4.16, 0.39], [10.13, 7.23, 6.35], [4.78, 7.37, 1.79], [4.81, 5.36, 10.63], [6.68, 3.48, 0.73], [5.47, 0.98, 8.03], [1.64, 0.17, 1.24], [2.27, 6.21, 1.28], [8.5, 4.29, 2.14], [2.98, 10.2, 8.36], [7.71, 9.32, 6.14], [3.67, 6.46, 4.13], [5.8, 8.47, 4.3], [9.13, 5.1, 8.39], [1.37, 1.6, 9.72], [9.04, 3.88, 4.65], [0.78, 6.11, 8.57]], "O": [[5.68, 0.57, 4.08], [1.08, 8.9, 2.75], [5.56, 9.0, 7.85], [3.31, 2.04, 7.84], [7.17, 2.43, 2.91], [7.79, 10.27, 8.58], [4.29, 4.67, 2.34], [4.28, 10.27, 6.01], [7.52, 7.5, 8.33], [7.91, 2.33, 8.62], [1.02, 1.1, 7.07], [3.03, 7.84, 9.18], [3.01, 6.79, 6.68], [1.31, 4.02, 2.79], [0.35, 8.84, 0.56], [1.67, 0.26, 4.49], [10.03, 10.56, 2.04], [5.09, 1.49, 1.64], [5.81, 4.69, 4.45], [1.32, 5.45, 4.99], [6.6, 4.61, 8.93], [8.7, 8.67, 0.93], [1.66, 8.22, 5.16], [6.58, 0.91, 10.4], [3.22, 3.77, 4.6], [0.45, 3.71, 8.45], [7.32, 3.89, 6.63], [3.5, 4.85, 8.35], [2.43, 3.88, 10.5]], "Si": [[8.53, 6.55, 9.2], [9.34, 5.24, 0.94], [2.1, 1.01, 8.22], [2.4, 6.63, 5.26], [5.63, 2.22, 0.31], [7.42, 8.29, 4.76], [4.55, 10.24, 7.61], [1.98, 9.47, 4.0], [3.85, 4.22, 9.73], [8.64, 9.75, 2.2], [1.03, 5.02, 1.54], [7.02, 0.99, 8.74], [0.48, 0.9, 5.53], [0.42, 8.54, 6.49], [4.89, 9.93, 4.58], [6.51, 4.95, 10.51], [1.58, 3.9, 4.4], [7.84, 3.93, 8.11], [0.97, 3.32, 9.93], [7.18, 8.97, 7.73], [6.29, 1.08, 2.7], [4.48, 7.79, 3.46], [3.95, 5.9, 1.32], [4.3, 4.81, 3.96], [8.96, 10.26, 5.27]]}}, "density": {"method": "The volume that VASP's r²SCAN+rVV10 gave after the learned potential's quench.", "known_error": "It was 4% from the measured density (root mean square) in 45 oxide glasses and dense films.", "g_per_cm3": 2.45}, "thermal_conductivity": {"method": "Calculated by the harmonic theory of Allen and Feldman, in r²SCAN+rVV10 without spin, by our plane-wave PAW DFT code. That relaxed the cell's atoms again at its volume, to 0.003 eV/Å, and found its force constants by perturbation theory, at 500 eV and Γ. They were interpolated to 4×4×4 wavevectors, with the long-ranged forces of the Born charges. A mode's diffusivity sums its couplings to the others by the heat flux, and we gave that sum's delta function a Gaussian's standard deviation of 1.8 meV, which is four spacings of the lower half of the modes. The modes have Bose–Einstein statistics, and the structure is frozen at every temperature. Anharmonicity, the long free paths of sound waves, any electrons' heat and a film's interfaces are left out.", "known_error": "It usually reads low, and it failed its check on films. For about 55 bulk oxide glasses at room temperature, it gave a median 0.8 of the measured value, and 0.65 to 1.1 for eight in ten. About a quarter of those were measured as diffusivities, which we multiplied by our own heat capacities. For 19 oxide and nitride films the median was 0.8 too, but that range was 0.5 to 1.6, and it predicted the changes between one laboratory's films no better than assuming none. In–Zn and In–Ga–Zn oxides read 0.45 to 0.75, and no oxide of Hf or Zr could be checked. Other temperatures are nearly unchecked, and the cold values can be much lower still, as Si₃N₄'s was at 100 K.", "at_300_k_w_per_m_k": 0.98, "along_x_y_and_z_at_300_k_w_per_m_k": [1.03, 1.03, 0.883], "by_temperature_w_per_m_k": {"100 K": 0.415, "150 K": 0.623, "200 K": 0.778, "250 K": 0.893, "300 K": 0.98, "400 K": 1.1, "500 K": 1.18, "600 K": 1.22}}, "dielectric_response": {"method": "Perturbation theory in r²SCAN+rVV10 by our DFT code, on a shifted 2×2×2 mesh, with the ions' part from the harmonic modes at Γ. One soft mode can dominate that part in a cell.", "known_error": "These weren't themselves checked against measurements. In 356 oxide cells both constants were a median 2% above those of a method in VASP, whose static constant erred by about 25% against measured oxides. That one was 1.6 to 1.8 times too high for five of nine films with much La or Zr, and only 0.4 to 0.6 of the four highest measured constants, those of Nb₂O₅, SrTa₂O₆, LaLuO₃ and a bismuth borate.", "electronic_dielectric_constant": 2.95, "static_dielectric_constant": 5.45, "mean_born_charges_e": {"Al": 2.75, "B": 1.98, "N": -2.09, "O": -1.79, "Si": 3.22}}, "notes_on_the_results": {"caution": ["In this cell, as last relaxed in r²SCAN+rVV10 by our DFT code, boron has only two neighbours within 2 Å at 4 of 13 sites. The learned potential's fast quench often leaves such atoms, which a real glass needn't have. In r²SCAN+rVV10, cells with them typically have a harmonic mode at 1,800 to 2,100 cm⁻¹, which cells without them lack."]}, "run_times": ["r²SCAN+rVV10 relaxation, perturbation theory with a field and Allen–Feldman sums in our DFT code (100 atoms): 351 s on 16 vCPUs (AMD EPYC)."]}